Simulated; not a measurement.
{"formula": "RhPt8", "space_group": "I4/mmm", "property": "relaxed structure and formation energy", "method": {"name": "r²SCAN", "program": "dft", "known_error": "On alloys and other crystals with few anions or none in our tests, it missed measured formation enthalpies by 0.05 eV per atom and volumes by 1.5% on average. Its competing phases and elements may have used any of our builds. Put on one zero, their energies agreed within 0.13 meV per atom in nine of ten, but about one magnetic run in fifty ended in another state."}, "notes": ["A learned potential took the relaxation's first steps, and DFT finished it. No distortion of lower symmetry was looked for, except any that an order of spins or orbitals brings, so the crystal may be unstable against one.", "The hull is built from a list of measured and predicted phases of these elements, in the same method. Most of those were relaxed by a learned potential and then loosely by DFT, which in a few left the potential's cell as it was.", "In our tests the cohesive energies of 22 transition metals missed by 0.4 eV per atom on average, and a compound carries its elements' errors in proportion.", "The states at the Fermi level are averaged over about 0.1 eV.", "A label such as Pt1 counts that element's sites, in the structure's order.", "The formation energy is relative to fcc Rh and fcc Pt.", "Our list of phases has no other structure of this formula, so none was compared.", "The calculation leaves out spin–orbit coupling, which is strong on Rh, and can change or remove the moments, and with them the order and any gap.", "r²SCAN can give a metal moments that are too large, or that the real one lacks, and can choose the wrong order."], "values": {"formation_energy_eV_per_atom": -0.011, "energy_above_hull_meV_per_atom": 0, "cohesive_energy_eV_per_atom": 5.66, "band_gap_eV": 0.0, "states_at_fermi_level_per_eV_per_atom": 1.19, "unenhanced_sommerfeld_coefficient_mJ_per_K2_per_mol_of_atoms": 2.82, "density_g_per_cm3": 20.18, "volume_Å3_per_atom": 15.21, "magnetic_order": "ferromagnetic", "kind_of_order_is_decided_in_this_method": true, "net_moment_μB_per_formula_unit": 4.92, "dimensions_of_bonding": 3, "is_polar": false, "nearest_neighbours_Å": {"Pt–Pt": 2.75, "Rh–Pt": 2.76}, "neighbours": {"Rh": "12 Pt (8 at 2.76 and 4 at 2.77 Å) [cuboctahedron]", "Pt1": "10 Pt at 2.75 to 2.81 Å and 2 Rh at 2.76 Å [cuboctahedron]", "Pt2": "1 Rh at 2.77 Å and 11 Pt (4 at 2.77, 6 at 2.80 and 1 at 2.82 Å) [cuboctahedron]"}, "shortest_distances_of_other_pairs_Å": {"Rh–Rh": 3.93}, "lowest_mixture_of_other_formulas": [{"formula": "RhPt4", "space_group": "I4/m", "share_of_atoms": 0.556, "formation_energy_eV_per_atom": -0.02, "structure_is_from": "Alexandria"}, {"formula": "Pt", "share_of_atoms": 0.444}], "energy_above_that_mixture_meV_per_atom": 0}, "structure": {"cell": {"a": 8.348, "c": 3.93}, "sites": [["Rh", "2a", 0, 0, 0], ["Pt", "8h", 0.3352, 0.3352, 0], ["Pt", "8i", 0.3313, 0, 0]], "relaxed_in": "r²SCAN", "before_relaxation": {"source": "a calculated one from the Alexandria database", "space_group": "I4/mmm", "cell": {"a": 8.395, "c": 3.961}, "sites": [["Rh", "2a", 0, 0, 0], ["Pt", "8h", 0.3347, 0.3347, 0], ["Pt", "8i", 0.3318, 0, 0]]}}, "notes_on_the_results": {"notes": ["The relaxed crystal is itself among the listed phases, one from Alexandria.", "Its bands and formation energy have no values with spin–orbit coupling, since the further runs for that didn't find the crystal's magnetic state again. Those runs have no gap, with the coupling or without it."]}, "run_times": {"relaxation_and_ground_state": ["The learned potential PET-MAD, first guess at the structure, which DFT may not use (9 atoms): 12 s on 4 vCPUs (Intel Xeon).", "r²SCAN single point, 8 runs (9 atoms): from 9 s (320 k-points, light settings) to 32 s (648 k-points, spin-polarised) on 4 vCPUs (AMD EPYC), summing to 2.3 min.", "r²SCAN single point, 7 runs (18 atoms, spin-polarised): from 9 s (160 k-points, light settings) to 40 s (324 k-points) on 16 vCPUs (AMD EPYC), summing to 2.0 min.", "r²SCAN relaxation, 6 runs (spin-polarised): from 10 s (9 atoms, 320 k-points, 4 steps) to 1.8 min (18 atoms, 324 k-points, 4 steps) on 16 vCPUs (AMD EPYC), summing to 3.6 min.", "r²SCAN single point with band energies (9 atoms, 648 k-points, bands at 159 k-points, spin-polarised): 15 s on 16 vCPUs (AMD EPYC).", "r²SCAN single point with density of states, 2 runs (9 atoms, 192 k-points, 1,536-point k-mesh for the density of states, spin-polarised): 12 to 14 s each on 16 vCPUs (AMD EPYC).", "r²SCAN+SOC single point with density of states (9 atoms, 192 k-points, 1,536-point k-mesh for the density of states): 44 s on 16 vCPUs (AMD EPYC).", "Together these used 2.0 vCPU-hours."]}}